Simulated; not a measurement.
{"formula": "Ti3TaC2", "space_group": "R-3m", "property": "optical response and colour of a metal", "method": {"name": "r²SCAN", "program": "dft", "known_error": "In our tests on 21 metals, its reflectance near 633 nm missed the measured one by 4 percentage points in the median, but by 19 to 28 in copper, TiN and AuAl₂, and in an earlier test by 38 in VN."}, "notes": ["The spectrum is that of independent particles, without local fields or spin–orbit coupling. The free electrons' damping isn't calculated, but taken as 0.1 eV. The transitions between bands are smeared by 0.1 eV, and their lifetimes, which would smooth peaks and dips, are left out.", "A reflectance is a flat surface's at normal incidence, and the colour is that of its mirror reflection in daylight. They and ε are means over polarisations. The film is free-standing and has that mean ε, and the sunlight is AM1.5G. The sphere is far smaller than the wavelength, and a value for a range is a mean over photon energy.", "The lowest plasmon is taken as the first energy at which ε₁ rises through zero with an ε₂ under 2, or under 5 if that zero is sharp. The strongest peak of energy loss can lie far higher. Over 8 eV ε₁ often grazes zero, so the plasmon can be many eV wide, and another zero could have counted. Its energy hasn't been tested against measurement."], "values": {"unscreened_plasma_energy_of_free_electrons_eV": 3.78, "least_unscreened_plasma_energy_over_polarisations_eV": 3.7, "polarisation_of_plasmon_and_onset": "none, as they are those of the mean ε", "lowest_plasmon_eV": 18.83, "interband_onset_eV": null, "reflectance_percent": {"450 nm": 43, "550 nm": 48, "633 nm": 52, "650 nm": 52}, "permittivity_at_633_nm": {"ε1": 0.15, "ε2": 18}, "interband_ε2": {"0.5 eV": 33, "0.75 eV": 26, "1 eV": 26, "1.25 eV": 24, "1.5 eV": 23, "2 eV": 18, "3 eV": 12, "5 eV": 9.8}, "colour_CIELAB": {"L*": 75, "a*": 1, "b*": 5, "C*": 5}, "sunlight_absorbed_by_an_opaque_piece_percent": 47, "daylight_through_a_10_nm_film_percent": 29, "width_of_hyperbolic_range_eV": 0.0, "absorption_of_a_small_sphere_in_water_um2_per_um3": {"400 to 700 nm": 16, "700 to 1350 nm": 5.7}, "mean_interband_ε2_from_800_to_2500_nm": 26}, "structure": {"cell": {"a": 6.19, "c": 14.503}, "sites": [["Ti", "18h", 0.1644, 0.8356, 0.0796], ["Ta", "6c", 0, 0, 0.2544], ["C", "3a", 0, 0, 0], ["C", "9e", 0.5, 0, 0]], "relaxed_in": "r²SCAN", "starting_structure": "a calculated one from the Alexandria database"}, "ground_state": {"method": "r²SCAN", "program": "dft", "energy_above_hull_meV_per_atom": 62, "magnetic_order": "none"}, "notes_on_the_results": {"notes": ["The free electrons' plasma energy is 3.78 eV (3.7 across c and 4.0 along c). The mean ε₁ first rises through zero at 0.90 eV, but with an ε₂ of 25 that is too damped to count as a plasmon. The lowest zero that is sharp, or has little loss, is the plasmon at 18.83 eV.", "Up to 8 eV, the mean ε₂ of the transitions between bands has a local peak of 10 at 6.1 eV. It is already over 1 at 0.3 eV, the lowest energy that is looked at, so no onset is given. A clear window, in which it stays under 1 just above the plasmon, is looked for only where the plasmon lies under 5 eV.", "At 633 nm, by axis, ε is 1.6 + 17i across c and −2.7 + 20i along c. Depending on the polarisation, it reflects 50% across c and 56% along c, a contrast of 6 points.", "The absorption of a small sphere of it in water has no strong, clear peak between 0.5 and 5 eV, but rises to 48 μm² per μm³ by 5 eV. The sphere's plasmon needs ε₁ near −3.5 and a small ε₂.", "From 1.51 eV to 3.11 eV, ε₁ is negative for one polarisation and positive for another, and that is the widest of several such stretches. But to count as hyperbolic it has to be larger in size than ε₂ in both, and no such range is 0.05 eV wide. Within that stretch it comes nearest at 2.64 eV, where ε is 3.4 + 13i across c and −2.0 + 13i along c."]}, "run_times": {"this_property": ["r²SCAN single point with independent-particle optics (12 atoms, 7×7×7 k-mesh, 91 empty bands): 30 min on 4 vCPUs (Intel Xeon)."]}}